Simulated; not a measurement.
{"formula": "SrPtIn", "space_group": "Pnma", "property": "surface energy and work function", "of": {"face": "(0 0 1)", "termination": "In, with Pt at 0.47 Å beneath it as cut"}, "method": {"name": "r²SCAN on a slab", "program": "dft", "known_error": "In our r²SCAN tests, work functions were 0.2 eV too low on average and up to 0.7 (37 faces of 16 crystals), and five elements' mean surface energies within 21% of measurement; compounds' are untested."}, "notes": ["The surface stress is rough: in our test on one face of a metal, it went from 0.8 to 1.9 N/m with the mesh and the thickness.", "The slab is bare and stoichiometric. A learned potential (PET-OMat) chose its cut and starting positions, from which r²SCAN relaxed it. A reconstruction may have been missed, and no other thickness was tried.", "The values leave out spin–orbit coupling."], "values": {"surface_energy_J_per_m2": 0.96, "work_function_eV": 3.61, "tensile_surface_stress_averaged_over_directions_N_per_m": 0.4, "outer_atoms_move_out_from_slab_middle_A": {"In": -0.1}}, "structure": {"cell": {"a": 7.623, "b": 4.53, "c": 8.514}, "sites": [["Sr", "4c", 0.0304, 0.25, 0.1786], ["Pt", "4c", 0.2784, 0.25, 0.8795], ["In", "4c", 0.1463, 0.25, 0.5654]], "relaxed_in": "r²SCAN", "starting_structure": "a calculated one from the Materials Project", "slab": {"atoms": 24, "thickness_A": 17.0, "surface_cell": {"a": 4.53, "b": 7.62, "gamma": 90.0}}}, "ground_state": {"method": "r²SCAN", "program": "dft", "energy_above_hull_meV_per_atom": 0, "magnetic_order": "none"}, "notes_on_the_results": {"notes": ["The cut breaks 11.6 Pt–In (2.82 Å), 11.6 Sr–In (3.41 to 3.59 Å), 5.8 In–In (3.37 Å), 5.8 Sr–Pt (3.17 Å) and 5.8 Sr–Sr (3.82 Å) bonds per nm², for the two new faces together.", "Another cut of this face gives 0.91 J/m²."]}, "run_times": {"this_property": ["The learned potential PET-OMat, first guess at the structure, which DFT may not use (12 atoms): 9 s on 4 vCPUs (Intel Xeon).", "The learned potential PET-OMat, screening and relaxations of candidate slabs, 3 runs (at most 112 atoms): from 35 s (1 face) to 3.3 min (13 faces) on 16 vCPUs, summing to 4.6 min.", "r²SCAN relaxation in a fixed cell, 4 runs (24 atoms, cell with vacuum, 4 steps): from 35 s to 69 s (both of those: 40 k-points) on 16 vCPUs (AMD EPYC), summing to 3.0 min.", "r²SCAN single point, 7 runs: from 18 s (12 atoms, 756 k-points) to 84 s (24 atoms, 96 k-points, cell with vacuum) on 16 vCPUs (AMD EPYC), summing to 4.4 min.", "Together these used 3.2 vCPU-hours.", "These runs were for 4 cuts of its faces together."]}}